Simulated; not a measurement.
{"formula": "Tl2O", "space_group": "R-3m", "property": "relaxed structure and ground state", "method": {"name": "r²SCAN", "program": "dft", "spin_orbit_shift_from": {"band gap": "r²SCAN+SOC", "formation energy": "r²SCAN+SOC"}, "in_general": "The crystal is relaxed with density functional theory in a plane-wave PAW code, using r²SCAN, a meta-GGA functional, with spin. DFT starts from a learned potential's guess (PET-MAD or PET-OMat) where that lies near the starting structure, and from the starting structure too where the guess goes far. A few collinear magnetic orders are tried wherever a moment survives, and the relaxation keeps the starting symmetry unless such an order lowers it. All this is at 0 K, for perfectly ordered crystals, without zero-point energy, spin–orbit coupling, a Hubbard U or long-range dispersion forces."}, "values": {"volume_Å3_per_atom": 23.82, "density_g_per_cm3": 9.87, "formation_energy_eV_per_atom": -0.664, "cohesive_energy_eV_per_atom": 3.0, "band_gap_eV": 0.94, "least_direct_gap_eV": 1.03, "formation_energy_with_spin_orbit_eV_per_atom": -0.586, "band_gap_with_spin_orbit_eV": 0.83, "magnetic_order": "none"}, "structure": {"cell": {"a": 3.539, "c": 39.529}, "sites": [["Tl", "6c", 0, 0, 0.1213], ["Tl", "6c", 0, 0, 0.2884], ["O", "6c", 0, 0, 0.4165]], "relaxed_in": "r²SCAN", "starting_structure": "a measured one from the Crystallography Open Database", "before_relaxation": {"space_group": "R-3m", "cell": {"a": 3.516, "c": 37.84}, "sites": [["Tl", "6c", 0, 0, 0.123], ["Tl", "6c", 0, 0, 0.29], ["O", "6c", 0, 0, 0.417]]}}, "measured": ["Measured at an unlisted temperature: a = 3.516 Å and c = 37.840 Å (Sabrowsky, Zeitschrift für anorganische und allgemeine Chemie 381, 266, 1971; COD 1528007). The relaxed volume is 5.8% larger. In the measured cell, the relaxed fractional coordinates put every atom within 0.07 Å of its measured place."], "notes_on_the_results": {"notes": ["Relaxed Tl₂O: space group R-3m, 6 atoms in the primitive cell, 23.82 Å³ per atom, 9.87 g/cm³", "Neighbours: Tl1 has 3 O at 2.54 Å [TlO₃ trigonal pyramid]. Tl2 has 3 O at 2.54 Å [TlO₃ trigonal pyramid]. O has 6 Tl at 2.54 Å [OTl₆ octahedron]. The shortest Tl–Tl distance is 3.54 Å.", "The strongest bonds, judged by their lengths, form layers, and the shortest contact between those is Tl–Tl at 4.10 Å.", "Formation energy: −0.664 eV per atom, from hcp Tl (space group P6_3/mmc) and O₂ molecules.", "Magnetism: no moments survive from a start with parallel spins.", "Band gap (r²SCAN): 0.94 eV, indirect, from a point near k = (0.06, 0.42, 0.89) to a point near k = (0.49, 0, 0.11). At their nearest, the two edges' k-points lie 0.21 Å⁻¹ apart. The least direct gap is 1.03 eV, at a point near k = (0, 0.47, 0.38). Here k is in the reciprocal axes of the conventional cell.", "Band gap in r²SCAN, with spin–orbit coupling: 0.83 eV, against 0.94 eV without it. With it the least direct gap is 0.92 eV.", "In r²SCAN the coupling raises the formation energy by 0.078 eV per atom, to −0.586."]}, "run_times": {"this_calculation": ["r²SCAN single point, 2 runs (6 atoms): 6 s (49 k-points) and 9 s (100 k-points, spin-polarised) on 4 vCPUs (AMD EPYC).", "r²SCAN relaxation, 2 runs (6 atoms): 8 s (289 k-points, 4 steps) and 22 s (128 k-points, 6 steps) on 4 vCPUs (AMD EPYC).", "r²SCAN single point with band energies, 5 runs (6 atoms, 100 k-points): from 5 s (bands at 33 k-points) to 10 s (bands at 60 k-points) on 4 vCPUs (AMD EPYC), summing to 40 s.", "r²SCAN+SOC single point with band energies (6 atoms, 49 k-points, bands at 9 k-points): 11 s on 4 vCPUs (AMD EPYC).", "r²SCAN+SOC single point with band energies (6 atoms, 49 k-points, with a search for the band edges over many further k-points): 9 s on 16 vCPUs (Intel Xeon).", "Together these used 8.8 vCPU-minutes."]}}